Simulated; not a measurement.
{"material": "amorphous Al₂₈Si₂₇K₂₅B₂₀ oxide", "nominal_atomic_percent": {"Al": 11.74, "B": 8.39, "K": 10.48, "O": 58.07, "Si": 11.32}, "how_its_cells_were_made": "The learned potential PET-MAD-S 1.6 cooled 6 melts of about 99 atoms (starting temperature 4200 to 4400 K) at 120 K/ps, with its pressure corrected to DFT's, to 45% of their starting temperature, and then to 300 K in a few ps. VASP, in r²SCAN+rVV10 without spin, then relaxed each glass's atoms and volume at 0 K. Springs kept the hot anions from pairing. So fast a quench leaves more disorder than a real glass has, and the composition may really crystallise or unmix.", "cell": "Number 5 of 6. One cell's values scatter about the glass's.", "atoms_in_the_cell": {"Al": 11, "B": 9, "K": 10, "O": 57, "Si": 11}, "structure": {"method": "A learned potential's quench, last relaxed in r²SCAN+rVV10 by our DFT code.", "cubic_cell_side_angstrom": 11.197, "positions_angstrom": {"Al": [[0.35, 6.41, 8.13], [8.89, 5.81, 9.49], [0.04, 3.99, 10.08], [2.01, 0.97, 0.89], [5.72, 5.0, 7.13], [5.57, 9.91, 9.35], [7.79, 0.15, 2.57], [3.32, 4.95, 8.83], [1.2, 7.43, 2.29], [10.2, 0.18, 6.18], [2.4, 4.91, 6.4]], "B": [[10.66, 4.95, 6.14], [7.04, 4.03, 9.32], [3.02, 10.95, 8.18], [0.54, 2.81, 2.4], [9.94, 10.22, 3.45], [10.84, 3.09, 5.82], [5.86, 9.96, 1.09], [5.44, 9.04, 3.51], [9.29, 2.74, 2.38]], "K": [[9.71, 0.91, 9.6], [4.29, 8.17, 6.29], [8.82, 8.59, 0.29], [2.2, 10.89, 3.97], [5.83, 6.77, 11.03], [8.58, 7.73, 4.71], [5.02, 1.87, 10.72], [7.85, 2.48, 5.26], [4.28, 6.17, 3.37], [2.52, 8.62, 10.47]], "O": [[2.32, 8.18, 3.52], [1.29, 4.47, 11.15], [6.85, 0.53, 3.99], [5.5, 9.1, 2.11], [1.81, 10.46, 1.08], [5.83, 4.24, 8.75], [6.69, 11.02, 1.24], [2.36, 1.34, 10.47], [7.78, 8.96, 7.03], [4.64, 1.4, 5.18], [7.01, 10.77, 8.83], [2.5, 9.77, 7.64], [10.63, 5.58, 9.37], [6.11, 10.83, 6.36], [9.8, 3.39, 10.86], [3.47, 5.79, 10.36], [4.16, 10.82, 8.9], [2.36, 0.92, 7.96], [3.07, 3.4, 5.88], [5.71, 3.84, 5.79], [8.62, 0.39, 6.92], [9.72, 3.98, 5.82], [10.5, 3.28, 2.8], [1.74, 5.38, 8.04], [11.14, 10.49, 7.34], [3.61, 4.16, 1.23], [5.75, 8.3, 8.61], [5.43, 9.56, 11.04], [8.93, 1.47, 2.59], [0.21, 6.95, 3.73], [1.05, 8.62, 5.8], [4.77, 10.14, 4.17], [9.94, 10.44, 4.78], [6.7, 6.47, 6.96], [8.17, 4.44, 8.68], [0.34, 8.3, 1.08], [7.13, 3.49, 10.62], [0.61, 2.73, 9.0], [0.66, 8.09, 8.37], [3.34, 1.58, 1.9], [4.31, 3.44, 3.58], [11.14, 10.24, 2.78], [2.29, 6.32, 5.38], [2.34, 6.43, 1.44], [10.86, 1.79, 5.8], [5.89, 8.01, 4.17], [1.69, 3.41, 2.94], [8.35, 3.63, 1.83], [0.63, 4.14, 5.98], [3.24, 3.24, 8.98], [0.62, 1.8, 1.53], [10.58, 6.16, 6.65], [8.77, 9.9, 2.79], [4.04, 5.49, 7.3], [10.44, 10.5, 0.12], [8.42, 5.64, 11.2], [8.18, 7.31, 9.04]], "Si": [[2.61, 5.21, 0.43], [2.11, 2.1, 9.09], [4.44, 3.02, 5.18], [0.26, 9.94, 1.18], [7.1, 7.72, 7.9], [0.96, 9.27, 7.3], [1.41, 7.48, 4.69], [5.61, 0.13, 4.89], [7.43, 10.57, 7.28], [3.22, 3.09, 2.43], [8.46, 4.03, 0.28]]}}, "density": {"method": "The volume that VASP's r²SCAN+rVV10 gave after the learned potential's quench.", "known_error": "It was 4% from the measured density (root mean square) in 45 oxide glasses and dense films.", "g_per_cm3": 2.37}, "thermal_conductivity": {"method": "Calculated by the harmonic theory of Allen and Feldman, in r²SCAN+rVV10 without spin, by our plane-wave PAW DFT code. That relaxed the cell's atoms again at its volume, to 0.003 eV/Å, and found its force constants by perturbation theory, at 500 eV and Γ. They were interpolated to 4×4×4 wavevectors, with the long-ranged forces of the Born charges. A mode's diffusivity sums its couplings to the others by the heat flux, and we gave that sum's delta function a Gaussian's standard deviation of 1.4 meV, which is four spacings of the lower half of the modes. The modes have Bose–Einstein statistics, and the structure is frozen at every temperature. Anharmonicity, the long free paths of sound waves, any electrons' heat and a film's interfaces are left out.", "known_error": "It usually reads low, and it failed its check on films. For about 55 bulk oxide glasses at room temperature, it gave a median 0.8 of the measured value, and 0.65 to 1.1 for eight in ten. About a quarter of those were measured as diffusivities, which we multiplied by our own heat capacities. For 19 oxide and nitride films the median was 0.8 too, but that range was 0.5 to 1.6, and it predicted the changes between one laboratory's films no better than assuming none. In–Zn and In–Ga–Zn oxides read 0.45 to 0.75, and no oxide of Hf or Zr could be checked. Other temperatures are nearly unchecked, and the cold values can be much lower still, as Si₃N₄'s was at 100 K.", "at_300_k_w_per_m_k": 0.697, "along_x_y_and_z_at_300_k_w_per_m_k": [0.631, 0.733, 0.728], "by_temperature_w_per_m_k": {"100 K": 0.386, "150 K": 0.507, "200 K": 0.591, "250 K": 0.652, "300 K": 0.697, "400 K": 0.758, "500 K": 0.796, "600 K": 0.821}}, "dielectric_response": {"method": "Perturbation theory in r²SCAN+rVV10 by our DFT code, on a shifted 2×2×2 mesh, with the ions' part from the harmonic modes at Γ. One soft mode can dominate that part in a cell.", "known_error": "These weren't themselves checked against measurements. In 356 oxide cells both constants were a median 2% above those of a method in VASP, whose static constant erred by about 25% against measured oxides. That one was 1.6 to 1.8 times too high for five of nine films with much La or Zr, and only 0.4 to 0.6 of the four highest measured constants, those of Nb₂O₅, SrTa₂O₆, LaLuO₃ and a bismuth borate.", "electronic_dielectric_constant": 2.27, "static_dielectric_constant": 6.11, "mean_born_charges_e": {"Al": 2.6, "B": 2.04, "K": 1.18, "O": -1.61, "Si": 3.0}}, "run_times": ["r²SCAN+rVV10 relaxation, perturbation theory with a field and Allen–Feldman sums in our DFT code (98 atoms): 436 s on 16 vCPUs (AMD EPYC)."]}